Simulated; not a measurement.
{"material": "amorphous SiO₂/largely crystalline HfO₂ with an oxide layer of 75% In and 25% Mg", "family": "dipole layers between amorphous silica and largely crystalline hafnia", "design": {"dopant": "Mg", "codopant": "In", "share": 75}, "added_cations_1e14_per_cm2": {"In": 5.44, "Mg": 1.81}, "method": "Learned potentials made this structure. NEP89 quenched the two films, and PET-MAD relaxed them, and then, with every mass set to 25 u, melted the middle of the stack at 5000 K, held it at 3200 K for 4.5 ps, cooled it to 1400 K in 9 ps and then to 100 K, and relaxed it. r²SCAN at 500 eV (PAW, Γ point, dipole correction) then relaxed it for up to 12 steps, towards 0.12 eV/Å. Atoms tagged 0 stayed where the potentials put them, and those tagged 2 moved as one body. The undoped stacks' and crystalline oxides' values were calculated beforehand in the DFT code, with the same PAW files. A threshold shift is the vacuum step of a blank, which is the same stack with a layer of HfO₂, less this stack's.", "check_against_measurements": "This method missed its check: for six elements, differences between mean shifts were 0.32 V off, where 0.25 was allowed and predicting no change gives 0.44. That supports a large change's direction, and not its size. The other quantities are unchecked. No measured shift was compared for In.", "limits": "There is no silicon channel, gate metal or fixed charge, and the layer was put at the interface by hand. The potentials have no explicit long-range electrostatics. PET-MAD's energies favour large dipoles more than r²SCAN's do, so it probably exaggerates differences between layers. The slab's free faces can set its gap. The melt's height is fixed by an assumed volume for each oxide, which the added thickness mostly repeats.", "note": "This is one small glass. Its step scatters from glass to glass by 0.6 to 1.2 V, depending on the layer, so only the mean of many is a prediction. A state's shares are as the DFT code divides it among the atoms, and another division would give other shares.", "zero_of_the_shifts": "The blank only adds HfO₂ to HfO₂, which should shift nothing, yet its vacuum step lies 0.26 ± 0.05 V from that of the stack with no layer, for an unknown cause. So the zero of these shifts is unsure by about that much, and those from the blank were mostly more negative than the measured ones.", "threshold_shift_of_all_cells_V": {"mean": -0.276, "standard_error": 0.065, "cells": 128, "mean_from_the_stack_with_no_layer": -0.012}, "r2SCAN": {"vacuum_step_hafnia_less_silica_eV": -0.969, "slab_gap_eV": 2.205, "highest_filled_state_shares": {"Si": 0.0, "O": 0.94, "Hf": 0.06, "Mg": 0.0, "In": 0.0}, "lowest_empty_state_shares": {"Si": 0.04, "O": 0.54, "Hf": 0.04, "Mg": 0.0, "In": 0.39}, "threshold_shift_V": -0.192, "largest_force_left_eV_per_angstrom": 0.119, "dopants": {"In": {"effective_coordination_number": 4.49, "oxygen_bond_angstrom": 2.119, "share_of_its_oxygens_on_Si": 0.55, "share_of_its_oxygens_on_Hf": 0.4}, "Mg": {"effective_coordination_number": 4.6, "oxygen_bond_angstrom": 2.022, "share_of_its_oxygens_on_Si": 0.12, "share_of_its_oxygens_on_Hf": 0.88}}, "Si_O_Si_bridges": 42, "oxygens_on_one_Si": 12, "O_O_bonds": 0}, "structure_from_the_learned_potentials": {"cell_angstrom": [10.5, 10.5, 29.0], "elements": "Si Si O O Si O Si O Si Si O O O O O O Si O O Si O O Si O O O O O Si O O O O Si O O Si Si O O Si O Si Si O O Si Si O O O O O O Si O O O O O O O Si O O Si O Si Si O O Si O O O O O O Hf O Hf O O O Hf O O O O O O O Hf O O Hf O O O Hf O Hf Hf Hf Hf O Hf O Hf Hf O Hf O O O O O Hf O O Hf Hf O O Hf Hf O O O O O O O O O Hf Hf O O O Hf O Hf Hf O O O Mg O O In O In O In In In In O O O O Mg", "tags": "0101000011100001110111100100111111100110000111000101011000111001111011102221111221112111112212221111212212212112212121122121211112111222112111121111111111111111111", "positions_angstrom": [[4.026, 0.804, 6.097], [8.023, 3.583, 11.709], [7.85, 9.579, 5.251], [8.134, 6.457, 9.683], [6.425, 9.243, 6.008], [7.815, 1.216, 8.465], [9.622, 6.257, 5.926], [5.628, 2.714, 8.744], [4.79, 7.728, 10.851], [3.088, 3.821, 11.799], [10.032, 6.048, 11.565], [0.784, 2.546, 5.406], [5.471, 4.987, 5.457], [0.204, 5.222, 5.226], [9.85, 6.064, 7.545], [5.855, 7.708, 9.605], [6.726, 1.846, 9.524], [1.889, 9.448, 8.95], [6.724, 6.075, 7.518], [6.624, 6.393, 9.074], [0.051, 4.338, 9.682], [3.726, 3.962, 10.316], [0.132, 4.571, 11.275], [9.876, 7.841, 5.579], [8.093, 5.905, 5.416], [2.004, 10.419, 12.508], [2.8, 4.302, 5.345], [1.184, 4.244, 7.419], [8.519, 6.49, 11.244], [4.066, 6.061, 18.873], [3.347, 7.604, 10.163], [2.421, 1.454, 9.714], [4.785, 0.638, 13.184], [4.77, 4.046, 9.042], [5.803, 5.127, 9.641], [3.598, 0.368, 7.63], [8.024, 10.09, 8.374], [1.844, 8.026, 9.737], [7.642, 5.215, 11.855], [4.524, 2.376, 5.941], [1.084, 0.961, 5.709], [5.212, 10.276, 5.624], [9.383, 9.387, 5.821], [8.354, 9.484, 11.542], [1.278, 6.619, 9.042], [3.071, 2.294, 12.229], [1.238, 4.073, 5.807], [2.177, 0.593, 8.419], [4.113, 4.438, 7.598], [5.751, 8.88, 14.242], [6.049, 7.687, 5.61], [5.136, 6.656, 11.943], [2.629, 0.649, 5.228], [8.225, 9.595, 9.921], [1.39, 8.255, 15.137], [6.734, 9.429, 7.611], [9.28, 9.691, 7.426], [1.032, 0.646, 7.297], [7.68, 2.919, 10.316], [1.612, 4.517, 11.884], [1.045, 8.314, 11.139], [10.432, 10.447, 5.128], [4.257, 4.004, 6.04], [4.213, 10.118, 18.344], [8.004, 6.783, 16.665], [0.775, 9.376, 12.338], [9.804, 10.038, 12.014], [0.467, 5.274, 8.439], [5.675, 9.794, 12.974], [8.201, 7.893, 11.93], [0.569, 8.602, 13.777], [6.55, 6.152, 5.924], [5.476, 9.792, 23.061], [7.942, 8.373, 21.718], [2.926, 9.916, 23.174], [1.596, 2.961, 19.444], [7.952, 4.365, 18.227], [0.218, 1.082, 21.16], [2.6, 4.65, 18.446], [10.449, 9.944, 23.217], [9.778, 1.369, 22.864], [3.807, 4.559, 13.114], [0.219, 8.19, 21.07], [5.831, 8.16, 17.703], [9.545, 4.707, 22.731], [9.497, 6.695, 18.929], [0.99, 1.014, 17.12], [9.422, 9.177, 18.483], [6.897, 6.57, 19.626], [0.156, 4.807, 21.069], [3.037, 6.574, 23.101], [7.966, 4.521, 21.547], [7.524, 1.844, 19.125], [0.541, 3.032, 23.01], [8.41, 6.399, 23.192], [6.697, 9.978, 21.491], [5.842, 0.862, 10.402], [3.625, 1.279, 16.089], [5.297, 5.206, 21.094], [2.624, 10.239, 17.201], [5.505, 1.317, 21.255], [4.323, 8.06, 18.965], [4.181, 8.256, 22.612], [1.871, 3.028, 21.485], [9.426, 10.177, 16.605], [2.694, 8.283, 21.198], [1.582, 9.979, 21.567], [9.129, 1.284, 17.819], [4.233, 1.069, 22.865], [0.302, 1.438, 19.073], [0.43, 4.195, 17.561], [9.603, 8.048, 22.769], [0.35, 6.459, 23.073], [5.233, 8.459, 20.813], [2.771, 4.821, 21.257], [6.565, 3.157, 20.173], [5.758, 1.76, 23.872], [5.858, 4.734, 19.164], [9.346, 2.717, 19.786], [8.628, 2.979, 23.573], [6.907, 6.348, 21.674], [9.764, 4.668, 19.103], [8.016, 0.889, 22.143], [1.444, 6.226, 19.366], [4.3, 4.956, 22.766], [7.865, 7.82, 18.301], [8.822, 3.702, 15.377], [1.314, 10.084, 19.361], [5.676, 4.758, 17.152], [3.457, 3.033, 22.935], [1.836, 6.717, 15.163], [0.388, 8.644, 16.45], [7.625, 9.463, 16.554], [5.529, 6.785, 23.048], [2.711, 1.165, 21.343], [1.664, 6.483, 21.503], [7.408, 4.888, 16.197], [7.11, 10.364, 19.477], [5.989, 4.312, 23.552], [6.079, 3.193, 15.274], [4.746, 2.877, 16.777], [2.508, 8.256, 17.978], [0.61, 8.07, 18.802], [6.818, 2.826, 22.633], [9.306, 1.001, 15.07], [3.087, 4.257, 16.538], [7.213, 10.208, 12.455], [6.05, 10.236, 17.671], [4.189, 3.424, 18.732], [1.544, 2.898, 14.56], [3.872, 0.731, 11.065], [6.26, 1.721, 17.571], [2.872, 1.128, 14.054], [2.552, 9.414, 15.339], [2.358, 4.827, 14.68], [0.05, 2.721, 15.974], [7.656, 2.094, 14.541], [5.815, 5.18, 13.115], [6.613, 6.02, 14.725], [9.623, 3.497, 11.983], [7.024, 3.065, 12.846], [4.84, 9.197, 11.618], [6.641, 7.864, 15.535]]}, "structure_after_r2SCAN": {"cell_angstrom": [10.5, 10.5, 29.0], "elements": "Si Si O O Si O Si O Si Si O O O O O O Si O O Si O O Si O O O O O Si O O O O Si O O Si Si O O Si O Si Si O O Si Si O O O O O O Si O O O O O O O Si O O Si O Si Si O O Si O O O O O O Hf O Hf O O O Hf O O O O O O O Hf O O Hf O O O Hf O Hf Hf Hf Hf O Hf O Hf Hf O Hf O O O O O Hf O O Hf Hf O O Hf Hf O O O O O O O O O Hf Hf O O O Hf O Hf Hf O O O Mg O O In O In O In In In In O O O O Mg", "tags": "0101000011100001110111100100111111100110000111000101011000111001111011102221111221112111112212221111212212212112212121122121211112111222112111121111111111111111111", "positions_angstrom": [[4.026, 0.804, 6.097], [8.005, 3.579, 11.671], [7.85, 9.579, 5.251], [8.154, 6.443, 9.685], [6.425, 9.243, 6.008], [7.815, 1.216, 8.465], [9.622, 6.257, 5.926], [5.628, 2.714, 8.744], [4.781, 7.691, 10.812], [3.08, 3.7, 11.76], [10.057, 5.986, 11.579], [0.784, 2.546, 5.406], [5.471, 4.987, 5.457], [0.204, 5.222, 5.226], [9.85, 6.064, 7.545], [5.858, 7.677, 9.583], [6.748, 1.872, 9.516], [1.896, 9.447, 8.929], [6.724, 6.075, 7.518], [6.645, 6.366, 9.075], [0.024, 4.329, 9.662], [3.716, 3.933, 10.292], [0.111, 4.495, 11.261], [9.876, 7.841, 5.579], [8.093, 5.905, 5.416], [2.043, 10.278, 12.424], [2.8, 4.302, 5.345], [1.184, 4.244, 7.419], [8.554, 6.464, 11.245], [4.049, 5.689, 18.754], [3.338, 7.622, 10.133], [2.442, 1.441, 9.719], [4.836, 0.503, 13.248], [4.769, 4.038, 9.036], [5.812, 5.106, 9.646], [3.598, 0.368, 7.63], [8.024, 10.09, 8.374], [1.836, 8.015, 9.689], [7.657, 5.205, 11.844], [4.524, 2.376, 5.941], [1.084, 0.961, 5.709], [5.212, 10.276, 5.624], [9.383, 9.387, 5.821], [8.379, 9.467, 11.534], [1.307, 6.596, 9.003], [3.18, 2.18, 12.212], [1.238, 4.073, 5.807], [2.177, 0.593, 8.419], [4.113, 4.438, 7.598], [5.811, 8.661, 14.156], [6.049, 7.687, 5.61], [5.09, 6.618, 11.908], [2.629, 0.649, 5.228], [8.211, 9.59, 9.92], [1.348, 7.976, 14.993], [6.734, 9.429, 7.611], [9.28, 9.691, 7.426], [1.032, 0.646, 7.297], [7.71, 2.972, 10.241], [1.58, 4.323, 11.858], [0.969, 8.258, 11.045], [10.432, 10.447, 5.128], [4.257, 4.004, 6.04], [4.178, 9.726, 18.208], [7.987, 6.423, 16.56], [0.766, 9.292, 12.274], [9.829, 10.033, 11.973], [0.467, 5.274, 8.439], [5.703, 9.668, 12.97], [8.248, 7.876, 11.919], [0.53, 8.471, 13.671], [6.55, 6.152, 5.924], [5.469, 9.395, 22.907], [7.935, 7.976, 21.564], [2.919, 9.519, 23.02], [1.592, 2.549, 19.293], [7.925, 3.976, 18.052], [0.21, 0.697, 21.004], [2.576, 4.275, 18.349], [10.442, 9.546, 23.063], [9.771, 0.972, 22.71], [3.749, 4.473, 13.065], [0.212, 7.8, 20.921], [5.794, 7.765, 17.568], [9.538, 4.309, 22.578], [9.483, 6.328, 18.776], [0.911, 0.638, 16.956], [9.419, 8.826, 18.332], [6.914, 6.172, 19.484], [0.149, 4.419, 20.911], [3.03, 6.176, 22.948], [7.959, 4.124, 21.394], [7.481, 1.422, 18.98], [0.534, 2.635, 22.857], [8.404, 6.002, 23.038], [6.69, 9.58, 21.337], [5.902, 0.891, 10.436], [3.553, 0.949, 16.024], [5.297, 4.801, 20.947], [2.568, 9.865, 17.11], [5.498, 0.92, 21.102], [4.286, 7.675, 18.828], [4.174, 7.858, 22.459], [1.864, 2.631, 21.331], [9.384, 9.83, 16.441], [2.686, 7.885, 21.044], [1.575, 9.582, 21.414], [9.066, 0.926, 17.664], [4.226, 0.672, 22.711], [0.262, 1.07, 18.92], [0.365, 3.794, 17.446], [9.596, 7.651, 22.615], [0.344, 6.062, 22.919], [5.23, 8.053, 20.668], [2.764, 4.423, 21.104], [6.562, 2.771, 20.002], [5.751, 1.362, 23.719], [5.853, 4.359, 19.017], [9.314, 2.327, 19.654], [8.621, 2.582, 23.419], [6.9, 5.95, 21.521], [9.701, 4.293, 18.972], [8.009, 0.492, 21.989], [1.424, 5.84, 19.216], [4.293, 4.559, 22.613], [7.85, 7.476, 18.181], [8.771, 3.358, 15.172], [1.316, 9.718, 19.194], [5.641, 4.401, 17.01], [3.45, 2.636, 22.782], [1.736, 6.431, 14.923], [0.353, 8.302, 16.308], [7.592, 9.098, 16.442], [5.522, 6.388, 22.895], [2.704, 0.767, 21.19], [1.657, 6.086, 21.35], [7.374, 4.538, 16.051], [7.091, 9.922, 19.32], [5.982, 3.915, 23.399], [6.064, 2.797, 15.19], [4.727, 2.519, 16.669], [2.475, 7.86, 17.827], [0.58, 7.693, 18.648], [6.811, 2.429, 22.48], [9.213, 0.652, 14.919], [3.056, 3.923, 16.436], [7.249, 10.178, 12.493], [5.995, 9.844, 17.506], [4.18, 3.062, 18.618], [1.49, 2.597, 14.465], [3.928, 0.652, 11.017], [6.189, 1.321, 17.467], [2.865, 0.92, 14.004], [2.549, 9.073, 15.239], [2.266, 4.526, 14.623], [-0.043, 2.356, 15.842], [7.583, 1.755, 14.297], [5.746, 5.061, 12.977], [6.52, 5.729, 14.662], [9.595, 3.436, 11.964], [6.965, 3.01, 12.737], [4.896, 9.165, 11.565], [6.595, 7.541, 15.457]]}, "run_times": ["melt and quench of 2 cells with the learned potential PET-MAD, 64 runs (163 atoms): 2,043 to 5,865 s each on 4 vCPUs (AMD EPYC, Intel Xeon).", "r²SCAN relaxation, 128 runs (163 atoms): 87 to 713 s each on 16 vCPUs (AMD EPYC, Intel Xeon).", "HSE06 single point, 4 runs (163 atoms): 634 to 851 s each on 16 vCPUs (AMD EPYC, Intel Xeon)."]}